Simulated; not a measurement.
{"title": "The residual resistivity of Ta2N (anti-CdI2 type) with Mo on sites of Ta, 3.0 for each 100 of all its sites, which is 5% of its Ta sites", "composition, at.%": {"Ta": 63.6, "N": 33.3, "Mo": 3.0}, "the perfect crystal": "Ta2N (anti-CdI2 type), P-3m1 (164)", "series": ["The residual resistivity of Ta2N (anti-CdI2 type) with Mo on sites of Ta", "The residual resistivity of Ta2N (anti-CdI2 type) with defects, about 3 for each 100 of all the crystal's sites", "The residual resistivity of nitrides with Mo on sites of the other element, about 3 for each 100 of all the crystal's sites"], "method": "The Kubo–Greenwood formula, summed by our own script on the levels and velocities of plane-wave PAW DFT in VASP 6.6.1, in r²SCAN, PBEsol and LDA, all on structures that PBEsol relaxed at 520 eV on 2×2×2 k-points. Each method has one self-consistent run on each cell, on 8 other inequivalent k-points, at 400 eV, with a Gaussian smearing of 0.1 eV and the PBE PAW datasets N, Mo and Ta. The runs have no spin, and no moments were tried. A periodic cell conducts perfectly by itself, so each one's conductivity, as a mean over directions, was summed with an added scattering rate η of 0.1 to 0.5 eV (a Lorentzian's half width), and fitted to 1/(ρ + aη) + cη. The result is the cells' mean ρ, and the extrapolation is our own. The atoms are at rest, so it leaves out phonons, as well as grain boundaries, surfaces, spin–orbit coupling and localisation beyond the cell.", "structures found by": "Three supercells of different shapes each had 132 Ta and 66 N sites. In each, 6 random Ta atoms were replaced by Mo. Each cell was shaken and relaxed on the learned potential PET-MAD, and PBEsol then relaxed its atoms and its cell. The disorder is frozen in, and wasn't annealed. We didn't calculate whether the crystal would hold so much, or would hold it in this form, so a real film may instead have other defects, clusters or a second phase.", "our tests": "We compared about 680 of our results with about 3 defects for each 100 sites, in PBEsol, with the dilute limit by another method and program, which they needn't match exactly. In hosts with ample carriers, about 530 defects with no spin gave a median of 0.99 times that limit, with four fifths between 0.78 and 1.22 times, and all between 0.3 and 2.5. Another 70 weak scatterers, whose limit is under 5 µΩ·cm, gave 0.8 to 2.3 times, and 34 that were run with spin 0.2 to 1.9. In semimetals and other hosts with few carriers, 46 gave 0.1 to 3.3 times. That leaves out the cases that we call unresolved and ten whose guests lay in another place, and no larger amount was compared. The functionals share these errors, so their spread is no bound on them.", "lab check": "This method narrowly passed its lab check on crystals. r²SCAN (or PBEsol, for three with moments) was off by a factor of 1.32 on average, where our limit for passing is 1.35, against the measured residual resistivities of 21 crystals with 2 to 26% of vacancies or solutes. It gave 0.6 to 1.3 times the measured value, but 3.5 times for one nitride whose perfect crystal is unstable. It put in the right order all ten pairs that differ only in amount, and whose measured values differ by over 20%. None had interstitials or exchanged atoms, and none was of NiAl, TiN, Ru, Mo, Rh or Ir.", "doubts": ["Some of these results are doubtful; see the notes after them."], "results": {"r²SCAN": {"the residual resistivity, in µΩ·cm": 15.2, "the same from each cell alone, µΩ·cm": [16.3, 14.6, 14.6], "the same from η of 0.2 to 0.6 eV, µΩ·cm": 18.7, "the same for the perfect crystal, which should give zero, µΩ·cm": 1.1, "states at the Fermi level, per eV and atom": 0.38, "the perfect crystal's states there": 0.37}, "PBEsol": {"the residual resistivity, in µΩ·cm": 13.6, "the same from each cell alone, µΩ·cm": [13.9, 13.8, 13.1], "the same from η of 0.2 to 0.6 eV, µΩ·cm": 17.1, "the same for the perfect crystal, which should give zero, µΩ·cm": 1.0, "states at the Fermi level, per eV and atom": 0.4, "the perfect crystal's states there": 0.37}, "LDA": {"the residual resistivity, in µΩ·cm": 13.1, "the same from each cell alone, µΩ·cm": [13.3, 13.5, 12.6], "the same from η of 0.2 to 0.6 eV, µΩ·cm": 16.6, "the same for the perfect crystal, which should give zero, µΩ·cm": 1.0, "states at the Fermi level, per eV and atom": 0.4, "the perfect crystal's states there": 0.38}}, "the methods' range, as % of their mean": 15, "the resistivity over the number of defects for each 100 of all the sites, µΩ·cm": {"r²SCAN": 5.0, "PBEsol": 4.5, "LDA": 4.3}, "each element's rough share of the states at the Fermi level within the atoms' spheres, in r²SCAN, %": {"Ta": 87, "N": 5, "Mo": 8}, "the relaxed cells, in PBEsol": {"density, g/cm³": 15.5, "the perfect crystal's density, g/cm³": 15.8, "swelling over the perfect crystal with as many sites, % by volume (unsure by 0.5 points or more)": -0.4, "the largest principal strain of any cell against the perfect crystal, at equal volumes, % (unsure by up to 2 points)": 0.4, "rms move of the atoms from their sites, Å": 0.03, "shortest and typical distance from an atom of the first element to the nearest of the second, Å": {"Mo–Mo": [2.9, 3.48], "Mo–N": [2.14, 2.16], "Mo–Ta": [2.89, 2.94], "N–N": [2.98, 3.04], "N–Ta": [2.11, 2.15], "Ta–Ta": [2.9, 2.94]}}, "the first cell": {"vectors, Å": [[6.146, -5.317, 9.61], [9.223, 10.658, 0.002], [-7.694, 8.01, 9.626]], "atoms, Å": [["N", -7.68, 8.01, 9.62], ["N", -1.54, 2.67, 4.82], ["N", -1.55, 2.69, 9.63], ["N", -1.54, 2.69, 14.44], ["N", -3.09, 5.29, 9.62], ["N", -3.08, 5.36, 14.43], ["N", -4.66, 8.03, 9.61], ["N", 4.61, -2.65, 9.61], ["N", 3.07, 0.01, 4.8], ["N", 3.07, 0.01, 9.62], ["N", 3.07, 0.03, 14.43], ["N", 1.54, 2.68, 4.81], ["N", 1.52, 2.68, 9.63], ["N", 1.53, 2.65, 14.42], ["N", 0.0, 5.34, 4.82], ["N", -0.01, 5.34, 9.63], ["N", -0.05, 5.38, 14.41], ["N", -1.51, 8.04, 9.6], ["N", -1.53, 8.01, 14.43], ["N", -3.08, 10.66, 9.62], ["N", 7.71, -2.65, 9.6], ["N", 6.14, 0.02, 9.62], ["N", 4.63, 2.69, 4.79], ["N", 4.61, 2.68, 9.62], ["N", 4.59, 2.7, 14.43], ["N", 3.08, 5.34, 4.81], ["N", 3.07, 5.35, 9.62], ["N", 3.09, 5.33, 14.4], ["N", 1.54, 8.01, 4.82], ["N", 1.52, 8.02, 9.62], ["N", 1.49, 8.03, 14.42], ["N", -0.02, 10.63, 9.61], ["N", -1.58, 13.36, 9.62], ["N", 9.23, 0.0, 9.61], ["N", 0.0, 10.69, 14.43], ["N", 7.68, 2.67, 9.62], ["N", 6.11, 5.33, 4.83], ["N", 6.15, 5.34, 9.62], ["N", 6.13, 5.36, 14.43], ["N", 4.61, 7.96, 4.8], ["N", 4.6, 8.01, 9.62], ["N", 4.63, 8.02, 14.42], ["N", 3.04, 10.69, 4.8], ["N", 3.06, 10.67, 9.62], ["N", 3.05, 10.68, 14.43], ["N", 1.57, 13.36, 9.62], ["N", 0.0, 15.99, 9.64], ["N", 10.78, 2.65, 9.63], ["N", 9.26, 5.31, 4.82], ["N", 9.22, 5.34, 9.62], ["N", 7.68, 8.05, 4.83], ["N", 7.68, 8.01, 9.61], ["N", 7.67, 8.0, 14.44], ["N", 6.18, 10.68, 4.8], ["N", 6.14, 10.67, 9.62], ["N", 6.13, 10.68, 14.44], ["N", 4.6, 13.32, 4.82], ["N", 4.6, 13.34, 9.63], ["N", 4.6, 13.34, 14.43], ["N", 3.05, 15.98, 9.65], ["N", 12.3, 5.34, 9.62], ["N", 10.76, 8.01, 4.8], ["N", 10.76, 8.0, 9.61], ["N", 9.21, 10.66, 4.81], ["N", 9.23, 10.67, 9.62], ["N", 9.21, 10.68, 14.44], ["Mo", -3.08, 7.11, 10.78], ["Mo", 1.54, 4.47, 15.61], ["Mo", 3.05, 7.1, 15.62], ["Mo", -0.01, 12.42, 10.81], ["Mo", 7.68, 6.25, 3.64], ["Mo", 4.61, 9.77, 5.99], ["Ta", 0.01, 1.77, 1.21], ["Ta", 1.54, 0.91, 3.58], ["Ta", -1.54, 4.45, 6.04], ["Ta", -0.01, 3.57, 8.39], ["Ta", -1.55, 4.46, 10.85], ["Ta", 0.01, 3.59, 13.23], ["Ta", -1.53, 4.47, 15.64], ["Ta", -0.02, 3.6, 17.98], ["Ta", -1.58, 6.27, 13.16], ["Ta", 4.61, -0.88, 6.02], ["Ta", 6.15, -1.76, 8.39], ["Ta", -4.61, 9.76, 10.85], ["Ta", 4.6, 0.91, 3.58], ["Ta", 4.61, -0.88, 10.84], ["Ta", 0.0, 3.58, 3.59], ["Ta", 3.07, 1.78, 6.02], ["Ta", 4.61, 0.91, 8.38], ["Ta", 3.07, 1.79, 10.84], ["Ta", 4.6, 0.91, 13.21], ["Ta", 3.05, 1.81, 15.67], ["Ta", -1.57, 6.24, 8.42], ["Ta", 1.53, 4.45, 6.04], ["Ta", 3.06, 3.57, 8.41], ["Ta", 1.53, 4.46, 10.85], ["Ta", 3.05, 3.56, 13.2], ["Ta", -3.09, 8.88, 8.41], ["Ta", -0.01, 7.12, 6.03], ["Ta", 1.53, 6.23, 8.4], ["Ta", -0.03, 7.12, 10.85], ["Ta", 1.53, 6.23, 13.24], ["Ta", 0.02, 7.11, 15.65], ["Ta", 1.55, 6.24, 17.98], ["Ta", -1.55, 9.77, 10.84], ["Ta", -0.02, 8.92, 13.19], ["Ta", 6.15, 1.79, 6.02], ["Ta", 7.68, 0.91, 8.39], ["Ta", 4.63, 4.43, 1.22], ["Ta", 6.18, 3.6, 3.57], ["Ta", 7.69, -0.89, 10.82], ["Ta", 3.08, 3.57, 3.59], ["Ta", 6.15, 1.78, 10.85], ["Ta", 1.54, 6.24, 3.59], ["Ta", 4.59, 4.43, 6.06], ["Ta", 6.15, 3.57, 8.39], ["Ta", 4.6, 4.46, 10.85], ["Ta", 6.14, 3.58, 13.21], ["Ta", 4.57, 4.48, 15.66], ["Ta", 0.01, 8.89, 8.35], ["Ta", 3.09, 7.13, 6.04], ["Ta", 4.61, 6.23, 8.39], ["Ta", 3.06, 7.12, 10.85], ["Ta", 4.6, 6.26, 13.19], ["Ta", -1.54, 11.57, 8.41], ["Ta", 1.55, 9.78, 6.03], ["Ta", 3.08, 8.91, 8.38], ["Ta", 1.51, 9.79, 10.85], ["Ta", 3.06, 8.89, 13.23], ["Ta", 1.53, 9.78, 15.65], ["Ta", 3.05, 8.92, 17.99], ["Ta", 1.51, 11.6, 13.19], ["Ta", 6.17, 7.06, 1.26], ["Ta", 9.23, 1.78, 10.84], ["Ta", 4.63, 6.2, 3.57], ["Ta", 7.69, 4.46, 6.01], ["Ta", 9.22, 3.57, 8.4], ["Ta", 7.68, 4.45, 10.84], ["Ta", 3.08, 8.9, 3.61], ["Ta", 6.15, 7.12, 6.02], ["Ta", 7.69, 6.23, 8.39], ["Ta", 6.14, 7.12, 10.83], ["Ta", 7.66, 6.26, 13.18], ["Ta", 6.11, 7.12, 15.66], ["Ta", 1.51, 11.58, 8.43], ["Ta", 6.13, 8.9, 8.38], ["Ta", 4.6, 9.78, 10.85], ["Ta", 6.16, 8.93, 13.19], ["Ta", 4.59, 9.76, 15.66], ["Ta", -0.01, 14.21, 8.42], ["Ta", 3.07, 12.42, 6.05], ["Ta", 4.6, 11.55, 8.4], ["Ta", 3.05, 12.44, 10.85], ["Ta", 4.6, 11.57, 13.21], ["Ta", 3.09, 12.44, 15.68], ["Ta", 12.31, 3.55, 8.41], ["Ta", 1.5, 15.07, 10.88], ["Ta", 3.05, 14.23, 13.22], ["Ta", 7.69, 9.77, 1.23], ["Ta", 9.21, 8.89, 3.59], ["Ta", 10.76, 4.44, 10.84], ["Ta", 6.14, 8.89, 3.61], ["Ta", 9.21, 7.11, 6.01], ["Ta", 10.76, 6.23, 8.39], ["Ta", 9.22, 7.11, 10.85], ["Ta", 4.61, 11.54, 3.61], ["Ta", 7.66, 9.81, 6.06], ["Ta", 9.22, 8.9, 8.39], ["Ta", 7.68, 9.77, 10.84], ["Ta", 9.22, 8.89, 13.21], ["Ta", 7.67, 9.78, 15.66], ["Ta", 3.09, 14.25, 8.39], ["Ta", 6.13, 12.42, 6.04], ["Ta", 7.69, 11.56, 8.4], ["Ta", 6.14, 12.44, 10.85], ["Ta", 7.68, 11.58, 13.21], ["Ta", 6.15, 12.45, 15.66], ["Ta", 7.68, 11.57, 18.03], ["Ta", 4.61, 15.1, 6.04], ["Ta", -3.08, 3.55, 8.38], ["Ta", 4.61, 15.12, 10.86], ["Ta", 6.14, 14.23, 13.22], ["Ta", 12.3, 7.11, 6.03], ["Ta", 13.83, 6.23, 8.39], ["Ta", -6.13, 7.12, 10.84], ["Ta", -4.62, 6.25, 13.19], ["Ta", 12.3, 7.11, 10.84], ["Ta", 7.71, 11.57, 3.56], ["Ta", 1.53, -0.88, 6.03], ["Ta", 3.07, -1.76, 8.39], ["Ta", 10.75, 9.78, 10.84], ["Ta", 3.07, -1.76, 13.21], ["Ta", 0.0, 1.79, 6.03], ["Ta", 1.54, 0.91, 8.39], ["Ta", -0.01, 1.79, 10.85], ["Ta", 1.53, 0.88, 13.19], ["Ta", 0.01, 1.81, 15.66], ["Ta", -4.61, 6.24, 8.43]]}, "notes_on_the_results": {"doubts": ["In r²SCAN, PBEsol and LDA a higher range of η moves the value by over 20%."]}, "run_times": ["relaxations with the learned potential PET-MAD, and not DFT, 4 runs (198 atoms): 35 to 62 s each on 4 vCPUs (AMD EPYC, Intel Xeon).", "PBEsol relaxation, in VASP, 4 runs (198 atoms): 2,039 to 3,531 s each on 32 vCPUs (AMD EPYC, Intel Xeon).", "r²SCAN single point with optical matrix elements, in VASP, 6 runs (198 atoms): 1,182 to 2,764 s each on 32 vCPUs (AMD EPYC, Intel Xeon).", "PBEsol single point with optical matrix elements, in VASP, 6 runs (198 atoms): 949 to 1,909 s each on 32 vCPUs (AMD EPYC, Intel Xeon).", "LDA single point with optical matrix elements, in VASP, 6 runs (198 atoms): 1,019 to 2,063 s each on 32 vCPUs (AMD EPYC, Intel Xeon)."]}